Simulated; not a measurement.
{"formula": "TaW", "space_group": "P4/nmm", "property": "optical response and colour of a metal", "method": {"name": "r²SCAN", "program": "dft", "known_error": "In our tests on 21 metals, its reflectance near 633 nm missed the measured one by 4 percentage points in the median, but by 19 to 28 in copper, TiN and AuAl₂, and in an earlier test by 38 in VN."}, "notes": ["The spectrum is that of independent particles, without local fields or spin–orbit coupling. The free electrons' damping isn't calculated, but taken as 0.1 eV. The transitions between bands are smeared by 0.1 eV, and their lifetimes, which would smooth peaks and dips, are left out.", "A reflectance is a flat surface's at normal incidence, and the colour is that of its mirror reflection in daylight. They and ε are means over polarisations. The film is free-standing and has that mean ε, and the sunlight is AM1.5G. The sphere is far smaller than the wavelength, and a value for a range is a mean over photon energy.", "The lowest plasmon is taken as the first energy at which ε₁ rises through zero with an ε₂ under 2, or under 5 if that zero is sharp. The strongest peak of energy loss can lie far higher. Over 8 eV ε₁ often grazes zero, so the plasmon can be many eV wide, and another zero could have counted. Its energy hasn't been tested against measurement."], "structure": {"origin_choice": 2, "cell": {"a": 3.208, "c": 6.541}, "sites": [["Ta", "2c", 0.25, 0.25, 0.1316], ["W", "2c", 0.25, 0.25, 0.6177]], "relaxed_in": "r²SCAN", "starting_structure": "a calculated one from the Alexandria database"}, "values": {"unscreened_plasma_energy_of_free_electrons_eV": 7.44, "least_unscreened_plasma_energy_over_polarisations_eV": 7.15, "polarisation_of_plasmon_and_onset": "none, as they are those of the mean ε", "lowest_plasmon_eV": 22.92, "interband_onset_eV": null, "reflectance_percent": {"450 nm": 52, "550 nm": 53, "633 nm": 56, "650 nm": 56}, "permittivity_at_633_nm": {"ε1": -0.21, "ε2": 22}, "interband_ε2": {"0.5 eV": 14, "0.75 eV": 18, "1 eV": 26, "1.25 eV": 24, "1.5 eV": 21, "2 eV": 21, "3 eV": 18, "5 eV": 18}, "plasmonic_quality_−ε1/ε2_at_633_nm": 0.01, "colour_CIELAB": {"L*": 78, "a*": 1, "b*": 2, "C*": 2}, "sunlight_absorbed_by_an_opaque_piece_percent": 37, "daylight_through_a_10_nm_film_percent": 21, "width_of_hyperbolic_range_eV": 0.0, "absorption_of_a_small_sphere_in_water_um2_per_um3": {"400 to 700 nm": 12, "700 to 1350 nm": 5.1}, "mean_interband_ε2_from_800_to_2500_nm": 21}, "ground_state": {"method": "r²SCAN", "program": "dft", "energy_above_hull_meV_per_atom": 24, "magnetic_order": "none"}, "notes_on_the_results": {"notes": ["The DFT code found the electrons' ground state again for the spectrum, with its own PAW datasets, at the structure that an earlier build had relaxed. Since the spectrum nears the absorption edge of a shell in those datasets' cores, the DFT code then generated new datasets on the fly, with more valence electrons, and repeated the SCF. The spectrum is from those. The spectrum's ε₁ includes, at each photon energy, the part from the empty bands above those that are summed, and from the atoms' cores where their datasets allow that.", "The free electrons' plasma energy is 7.44 eV (7.6 across c and 7.1 along c). The mean ε₁ first rises through zero at 1.99 eV, but with an ε₂ of 22 that is too damped to count as a plasmon. The lowest zero that is sharp, or has little loss, is the plasmon at 22.92 eV.", "Up to 8 eV, the mean ε₂ of the transitions between bands has local peaks of 28 at 1.1 eV and 20 at 5.4 eV. It is already over 1 at 0.3 eV, the lowest energy that is looked at, so no onset is given. A clear window, in which it stays under 1 just above the plasmon, is looked for only where the plasmon lies under 5 eV.", "At 633 nm, by axis, ε is −1.6 + 21i across c and 2.7 + 24i along c.", "The absorption of a small sphere of it in water has no strong, clear peak between 0.5 and 5 eV, but rises to 26 μm² per μm³ by 5 eV. The sphere's plasmon needs ε₁ near −3.5 and a small ε₂.", "From 1.50 eV to 2.12 eV, ε₁ is negative for one polarisation and positive for another, and that is the widest of several such stretches. But to count as hyperbolic it has to be larger in size than ε₂ in both, and no such range is 0.05 eV wide. Within that stretch it comes nearest at 1.76 eV, where ε is −3.5 + 22i across c and 2.9 + 25i along c.", "The remaining notes are on the crystal's structure and ground state.", "The crystal lies 24 meV per atom above another structure of this formula, one from OQMD in space group Imma."]}, "run_times": {"this_property": ["r²SCAN single point with independent-particle optics (4 atoms, 968 k-points, 42 empty bands, k·p interpolation between 484 of the k-points): 89 s on 16 vCPUs (Intel Xeon)."]}}